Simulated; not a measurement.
{"formula": "KNa2CoO4", "space_group": "I-42m", "property": "magnetic ground state among collinear orders", "method": {"name": "r²SCAN+U (U = 2.3 eV on Co)", "program": "dft", "known_error": "On oxides and halides with a U in our tests, it told rightly whether a magnet has a net moment or is an antiferromagnet in 158 of 184, missed measured ordered moments by 0.3 μB on average, and gave an order to 10 of 11 that really have none. Its competing phases and elements may have used any of our builds. Put on one zero, their energies agreed within 0.13 meV per atom in nine of ten, but about one magnetic run in fifty ended in another state."}, "notes": ["The moments are spins alone, and a site's is that within a sphere whose radius is about 0.4 of its atom's shortest bond.", "In our tests on oxides, the gap in r²SCAN with a U missed measured ones by 0.5 eV on average, and was about as often too wide as too narrow."], "caution": "Some of these results are doubtful; see the notes after them.", "structure": {"cell": {"a": 5.805, "c": 6.905}, "sites": [["K", "2a", 0, 0, 0], ["Na", "4d", 0, 0.5, 0.25], ["Co", "2b", 0, 0, 0.5], ["O", "8i", 0.186, 0.186, 0.3818]], "relaxed_in": "r²SCAN+U (U = 2.3 eV on Co)", "starting_structure": "a calculated one from the Alexandria database"}, "values": {"magnetic_order": "antiferromagnetic", "kind_of_order_is_decided_in_this_method": true, "net_moment_μB_per_formula_unit": 0.0, "site_moments_μB": {"Co": [2.4, -2.4], "O": [0.27, -0.27]}, "list_of_orders": [{"order": "the ground state's order (spins opposed in half of the Co–Co pairs at 5.36 Å, all at 5.81 Å and all at 6.90 Å)", "energy_meV_per_magnetic_atom": -6.2}, {"order": "spins opposed in half of the Co–Co pairs at 5.36 Å, all at 5.81 Å and none at 6.90 Å", "energy_meV_per_magnetic_atom": -6.1}, {"order": "spins opposed in half of the Co–Co pairs at 5.36 Å, half at 5.81 Å and all at 6.90 Å", "energy_meV_per_magnetic_atom": -3.8}, {"order": "parallel spins", "energy_meV_per_magnetic_atom": 0}, {"order": "spins opposed in all of the Co–Co pairs at 5.36 Å, none at 5.81 Å and none at 6.90 Å", "energy_meV_per_magnetic_atom": 0.4}]}, "ground_state": {"method": "r²SCAN+U", "program": "dft", "energy_above_hull_meV_per_atom": 90}, "notes_on_the_results": {"notes": ["By their coarse meshes of k-points, the list's energies can be several meV off.", "Spins are opposed in half of the Co–Co pairs at 5.36 Å and in all at 5.81 Å. The spins form (111) layers 1.8 Å apart, two up and two down.", "This is the lowest state found from seven collinear starts. The list's distances and energies, per Co, are from rougher runs with fewer k-points, on the structure relaxed from parallel spins. With the full k-points, and relaxed only where that promised a gain, this state lies 6.2 meV per Co below parallel spins. Relaxing this order promised next to no gain, so its structure is the one to which the parallel start relaxed. The list leaves out further states, from +0.2 up.", "The electrons with a U may settle in several states, and this is the lowest that a search found in this cell."]}}